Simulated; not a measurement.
{"formula": "Zr2PdSb3", "space_group": "P-4m2", "property": "surface energy and work function", "of": {"face": "(1 0 0)", "terminations": ["ZrSb2, with ZrPdSb at 1.97 Å beneath it as cut", "ZrPdSb, with ZrSb2 at 1.98 Å beneath it as cut"]}, "method": {"name": "r²SCAN on a slab", "program": "dft", "known_error": "In our r²SCAN tests, work functions were 0.2 eV too low on average and up to 0.7 (37 faces of 16 crystals), and five elements' mean surface energies within 21% of measurement; compounds' are untested."}, "notes": ["The surface stress is rough: in our test on one face of a metal, it went from 0.8 to 1.9 N/m with the mesh and the thickness.", "The cut breaks 14.6 Zr–Sb (2.97 to 3.01 Å), 5.8 Pd–Sb (2.79 Å) and 2.9 Zr–Pd (3.01 Å) bonds per nm², for the two new faces together.", "The slab's two sides differ, so its energy and stress are their means, and any pair of numbers is in the order of the terminations.", "The slab is bare and stoichiometric. A learned potential (PET-OMat) chose its cut and starting positions, from which r²SCAN relaxed it, with its middle held. A reconstruction may have been missed, and no other thickness was tried.", "The values leave out spin–orbit coupling."], "structure": {"cell": {"a": 3.949, "c": 8.665}, "sites": [["Zr", "2g", 0, 0.5, 0.2622], ["Pd", "1a", 0, 0, 0], ["Sb", "1b", 0.5, 0.5, 0], ["Sb", "2g", 0, 0.5, 0.6196]], "relaxed_in": "r²SCAN", "starting_structure": "a calculated one from the Materials Project", "slab": {"atoms": 24, "thickness_A": 15.8, "surface_cell": {"a": 3.95, "b": 8.67, "gamma": 90.0}}}, "values": {"mean_surface_energy_J_per_m2": 1.3, "work_function_eV": [4.29, 4.27], "mean_tensile_surface_stress_averaged_over_directions_N_per_m": 0.6, "outer_atoms_move_out_from_slab_middle_A": [{"Zr": -0.33, "Sb": {"least": -0.05, "greatest": 0.09}}, {"Zr": -0.19, "Pd": 0.05, "Sb": 0.0}]}, "ground_state": {"method": "r²SCAN", "program": "dft", "energy_above_hull_meV_per_atom": 87, "magnetic_order": "none"}, "notes_on_the_results": {"notes": ["Another cut of this face gives 1.26 J/m²."]}, "run_times": {"this_property": ["The learned potential PET-OMat, first guess at the structure, which DFT may not use (6 atoms): 9 s on 4 vCPUs (AMD EPYC).", "The learned potential PET-OMat, screening and relaxations of candidate slabs, 3 runs (at most 112 atoms): from 60 s (1 face) to 3.5 min (12 faces) on 16 vCPUs (AMD EPYC), summing to 5.6 min.", "r²SCAN relaxation in a fixed cell, 5 runs (cell with vacuum): from 15 s (12 atoms, 100 k-points, 4 steps) to 2.0 min (48 atoms, 30 k-points, 5 steps) on 16 vCPUs (AMD EPYC), summing to 6.2 min.", "r²SCAN single point, 4 runs: from 45 s (6 atoms, 1,568 k-points) to 76 s (6 atoms, 1,596 k-points) on 4 vCPUs (AMD EPYC), summing to 3.7 min.", "r²SCAN single point, 6 runs: from 33 s (12 atoms, 798 k-points) to 2.1 min (48 atoms, 56 k-points, cell with vacuum) on 16 vCPUs (AMD EPYC), summing to 6.8 min.", "Together these used 5.2 vCPU-hours.", "These runs were for 5 cuts of its faces together."]}}